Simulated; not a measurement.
{"formula": "CaGa2S4", "space_group": "Cccm", "property": "phonon spectrum", "method": {"name": "harmonic phonons by finite displacements in r²SCAN", "program": "The DFT code for the forces and phonopy 4.13 for the interpolation, with our own scripts for the force constants and sums", "known_error": "In our tests of r²SCAN on insulators without moments, the highest optical frequency at Γ, without any longitudinal shift, was typically 1.3% from the measured one (91 crystals) and the entropy at 298 K 1.2% (62), with nine in ten within about 6 and 4%, but one soft polar mode was 30% too low."}, "notes": ["The force constants are from frozen waves at 6 distinct wavevectors, on a superlattice that is at least 11 Å across.", "The LO–TO splitting is from Born charges and ε∞ found by perturbation theory with r²SCAN.", "The sums over the modes are given whether or not the crystal survives to each temperature, and leave out anharmonicity and thermal expansion.", "An instability between the calculated wavevectors could be missed, as could a weak one to a uniform strain.", "The Debye temperature is that of a Debye spectrum with the same mean frequency, and can lie far from the usual one, which rests on the sound waves.", "The dispersion's lines are in the reciprocal axes of the conventional cell, and run from Γ up to the wave that doubles the primitive cell. A point with * is interpolated, which is least sure for the lowest branches, and can make a real mode imaginary. At ζ = 0 the longitudinal modes have their shift for that direction.", "Wavevectors q are in the reciprocal axes of the conventional cell. After ≡ comes the shortest equivalent one.", "The remaining notes are on the crystal's structure and ground state.", "A real form can lie above another if it is made at high pressure or temperature. DFT can also misrank two forms, as r²SCAN puts rutile above anatase, and hcp Co above bcc.", "The gap in r²SCAN is typically 20 to 30% too narrow, by our tests."], "caution": "The crystal's structure or ground state is in some doubt; see the notes after the results.", "structure": {"cell": {"a": 6.01, "b": 10.151, "c": 10.178}, "sites": [["Ca", "4a", 0, 0, 0.25], ["Ga", "8l", 0.0015, 0.2661, 0], ["S", "8k", 0.25, 0.25, 0.1697], ["S", "8l", 0.227, 0.9187, 0]], "relaxed_in": "r²SCAN", "starting_structure": "a calculated one from the Materials Project"}, "values": {"has_imaginary_modes": false, "highest_frequency_cm-1": 414, "optical_frequencies_at_gamma_cm-1": [58, 70, 88, 93, 97, 101, 111, 116, 120, 124, 133, 142, 147, 160, 173, 186, 193, 196, 197, 204, 214, 217, 224, 283, 286, 290, 296, 303, 304, 311, 311, 344, 347, 348, 360, 362, 382, 407, 414], "frequencies_at_zone_boundary_cm-1": {"q = (0, 0, 1/2)": [34, 34, 43, 43, 71, 71, 100, 100, 103, 103, 118, 118, 127, 127, 155, 155, 161, 161, 181, 181, 199, 199, 220, 220, 234, 234, 284, 284, 294, 294, 304, 304, 311, 311, 347, 347, 360, 360, 384, 384, 410, 410], "q = (1/2, 1/2, 0)": [63, 69, 73, 90, 93, 94, 98, 98, 103, 124, 132, 135, 139, 141, 149, 152, 162, 163, 164, 179, 179, 192, 193, 196, 197, 209, 296, 297, 300, 301, 301, 318, 327, 330, 346, 362, 362, 363, 376, 386, 392, 403], "q = (1, 0, 0) ≡ (0, 1, 0)": [65, 67, 84, 86, 91, 97, 101, 103, 103, 103, 104, 108, 114, 128, 151, 155, 159, 177, 194, 196, 196, 202, 204, 212, 221, 231, 287, 290, 291, 292, 303, 311, 313, 317, 344, 358, 358, 380, 384, 388, 395, 406], "q = (1/2, 1/2, 1/2)": [66, 75, 80, 83, 90, 91, 95, 98, 112, 121, 134, 136, 138, 140, 154, 157, 158, 160, 171, 173, 173, 186, 192, 196, 204, 214, 297, 297, 301, 301, 303, 318, 322, 326, 346, 363, 365, 365, 376, 386, 395, 399], "q = (1, 0, 1/2) ≡ (0, 1, 1/2)": [75, 75, 81, 81, 86, 86, 103, 103, 107, 107, 111, 111, 124, 124, 154, 154, 157, 157, 186, 186, 205, 205, 213, 213, 226, 226, 288, 288, 291, 291, 306, 306, 316, 316, 357, 357, 365, 365, 386, 386, 402, 402]}, "dispersion_cm-1": {"(ζ, 0, 0)": {"ζ = 0": [0, 0, 0, 60, 70, 88, 93, 97, 101, 116, 117, 120, 124, 133, 142, 147, 160, 173, 186, 193, 197, 199, 204, 214, 217, 224, 286, 291, 296, 303, 304, 311, 311, 323, 344, 348, 360, 362, 382, 391, 407, 414], "ζ = 1/2*": [65, 70, 80, 80, 86, 94, 95, 100, 118, 125, 128, 134, 136, 143, 146, 148, 163, 166, 168, 178, 183, 184, 190, 197, 204, 207, 293, 296, 301, 301, 313, 316, 322, 331, 353, 353, 362, 362, 383, 383, 393, 404], "ζ = 1": [65, 67, 84, 86, 91, 97, 101, 103, 103, 103, 104, 108, 114, 128, 151, 155, 159, 177, 194, 196, 196, 202, 204, 212, 221, 231, 287, 290, 291, 292, 303, 311, 313, 317, 344, 358, 358, 380, 384, 388, 395, 406]}, "(0, ζ, 0)": {"ζ = 0": [0, 0, 0, 58, 70, 88, 93, 97, 101, 111, 116, 120, 124, 142, 147, 150, 160, 173, 186, 193, 196, 204, 214, 217, 224, 230, 283, 290, 291, 296, 303, 304, 311, 314, 344, 347, 360, 362, 382, 385, 407, 414], "ζ = 1/2*": [37, 45, 68, 80, 80, 83, 95, 102, 106, 112, 113, 116, 123, 133, 141, 159, 160, 161, 186, 190, 199, 212, 214, 217, 220, 228, 287, 289, 291, 294, 304, 308, 312, 315, 344, 359, 359, 366, 381, 386, 403, 410], "ζ = 1": [65, 67, 84, 86, 91, 97, 101, 103, 103, 103, 104, 108, 114, 128, 151, 155, 159, 177, 194, 196, 196, 202, 204, 212, 221, 231, 287, 290, 291, 292, 303, 311, 313, 317, 344, 358, 358, 380, 384, 388, 395, 406]}, "(0, 0, ζ)": {"ζ = 0": [0, 0, 0, 58, 70, 88, 93, 97, 101, 111, 116, 120, 124, 133, 147, 151, 160, 173, 186, 193, 196, 197, 204, 217, 224, 250, 283, 286, 291, 296, 303, 304, 311, 311, 347, 348, 360, 362, 382, 386, 407, 414], "ζ = 1/4*": [17, 22, 38, 50, 61, 91, 93, 97, 102, 108, 117, 119, 124, 131, 150, 154, 159, 175, 175, 188, 198, 198, 216, 218, 223, 246, 283, 285, 292, 296, 303, 304, 311, 311, 347, 348, 360, 362, 383, 385, 408, 413], "ζ = 1/2": [34, 34, 43, 43, 71, 71, 100, 100, 103, 103, 118, 118, 127, 127, 155, 155, 161, 161, 181, 181, 199, 199, 220, 220, 234, 234, 284, 284, 294, 294, 304, 304, 311, 311, 347, 347, 360, 360, 384, 384, 410, 410]}}, "density_of_states": {"bin_width_cm-1": 25, "percent_of_modes": [0, 1, 5, 10, 11, 8, 7, 10, 7, 1, 0, 7, 11, 3, 8, 6, 3]}, "mean_frequency_cm-1": 215, "mean_frequency_by_element_cm-1": {"Ca": 136, "Ga": 184, "S": 250}, "debye_temperature_of_the_mean_frequency_K": 412, "widest_gap_cm-1": 33, "branch_groups": [{"branches": 26, "range_cm-1": [0, 250], "kinetic_energy_percent": {"S": 44, "Ga": 33, "Ca": 23}}, {"branches": 8, "range_cm-1": [283, 334], "kinetic_energy_percent": {"S": 80, "Ga": 20}}, {"branches": 8, "range_cm-1": [344, 414], "kinetic_energy_percent": {"S": 76, "Ga": 24}}], "zero_point_energy_meV_per_atom": 39.9, "vibrational_free_energy_meV_per_atom": {"50 K": 40, "100 K": 37, "200 K": 21, "298 K": -4, "600 K": -124, "1000 K": -341}, "vibrational_entropy_J_per_K_mol_atoms": {"50 K": 2.7, "100 K": 9.0, "200 K": 20.6, "298 K": 29.1, "600 K": 45.5, "1000 K": 58.1}, "isochoric_heat_capacity_J_per_K_mol_atoms": {"50 K": 5.7, "100 K": 12.9, "200 K": 20.0, "298 K": 22.4, "600 K": 24.3, "1000 K": 24.7}, "isochoric_specific_heat_at_298_K_J_per_g_K": 0.51, "mean_on_site_force_constant_N_per_m": {"Ca": 48, "Ga": 191, "S": 138}, "rms_displacement_along_one_axis_at_298_K_Å": {"Ca": 0.121, "Ga": 0.097, "S": 0.1}, "rms_displacement_along_one_axis_at_0_K_Å": {"Ca": 0.059, "Ga": 0.044, "S": 0.053}, "rms_displacement_by_axis_at_298_K_Å": {"Ca": {"a": 0.134, "b": 0.117, "c": 0.11}, "Ga": {"a": 0.078, "b": 0.105, "c": 0.106}, "S": {"a": 0.093, "b": 0.104, "c": 0.101}}}, "ground_state": {"method": "r²SCAN", "program": "dft", "energy_above_hull_meV_per_atom": 18, "magnetic_order": "none"}, "notes_on_the_results": {"notes": ["The optical frequencies at Γ are without the shift of the longitudinal modes, which takes none above the highest.", "The zone's boundary is listed only where a wave doubles the cell. The softest mode there has 47% of its kinetic energy on Ga, 43% on S and 10% on Ca, and moves the atoms mostly along b.", "The remaining notes are on the crystal's structure and ground state.", "The crystal lies 18 meV per atom above another structure of this formula, one from the Materials Project in space group Fddd."]}, "run_times": {"this_property": ["r²SCAN single point, 15 runs (14 atoms, 64 k-points): 16 to 29 s each on 4 vCPUs (AMD EPYC), summing to 6.5 min.", "r²SCAN single point, 44 runs (28 atoms, 32 k-points): 12 to 23 s each on 16 vCPUs (AMD EPYC), summing to 13 min.", "r²SCAN DFPT permittivity and Born charges with their ground state (14 atoms, 32 k-points, further k-points of its own for the field's response): 18 s on 16 vCPUs (AMD EPYC).", "phonopy, phonon spectrum and thermal properties from given force constants (14 atoms): 3 s on 4 vCPUs (AMD EPYC).", "phonopy, phonon density of states from given force constants (14 atoms): 2 s on 4 vCPUs (AMD EPYC).", "phonopy, phonon dispersion from given force constants (14 atoms): 1 s on 4 vCPUs (AMD EPYC).", "Together these used 4.0 vCPU-hours."]}}